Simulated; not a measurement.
{"formula": "Sc2Zr3TaN6", "space_group": "C2/m", "property": "optical response and colour of a metal", "method": {"name": "r²SCAN", "program": "dft", "known_error": "In our tests on 21 metals, its reflectance near 633 nm missed the measured one by 4 percentage points in the median, but by 19 to 28 in copper, TiN and AuAl₂, and in an earlier test by 38 in VN."}, "notes": ["The spectrum is that of independent particles, without local fields or spin–orbit coupling. The free electrons' damping isn't calculated, but taken as 0.1 eV. The transitions between bands are smeared by 0.1 eV, and their lifetimes, which would smooth peaks and dips, are left out.", "A reflectance is a flat surface's at normal incidence, and the colour is that of its mirror reflection in daylight. They and ε are means over polarisations. The film is free-standing and has that mean ε, and the sunlight is AM1.5G. The sphere is far smaller than the wavelength, and a value for a range is a mean over photon energy.", "The lowest plasmon is taken as the first energy at which ε₁ rises through zero with an ε₂ under 2, or under 5 if that zero is sharp. The strongest peak of energy loss can lie far higher."], "structure": {"cell": {"a": 5.526, "b": 9.573, "c": 5.528, "beta": 109.51}, "sites": [["Sc", "4g", 0, 0.1666, 0], ["Zr", "2c", 0, 0, 0.5], ["Zr", "4h", 0, 0.3302, 0.5], ["Ta", "2b", 0, 0.5, 0], ["N", "4i", 0.2515, 0, 0.2462], ["N", "8j", 0.245, 0.3351, 0.239]], "relaxed_in": "r²SCAN", "starting_structure": "a calculated one from the Alexandria database"}, "values": {"unscreened_plasma_energy_of_free_electrons_eV": 5.77, "least_unscreened_plasma_energy_over_polarisations_eV": 4.93, "polarisation_of_plasmon_and_onset": "in the direction in which the crystal conducts best", "lowest_plasmon_eV": 2.97, "interband_onset_eV": null, "width_of_clear_window_above_plasmon_eV": 0.27, "reflectance_percent": {"450 nm": 66, "550 nm": 87, "633 nm": 90, "650 nm": 91}, "permittivity_at_633_nm": {"ε1": -12, "ε2": 2.4}, "interband_ε2": {"0.5 eV": 107, "0.75 eV": 84, "1 eV": 25, "1.25 eV": 10, "1.5 eV": 5.2, "2 eV": 1.9, "3 eV": 0.85, "5 eV": 5.6}, "plasmonic_quality_−ε1/ε2_at_633_nm": 5.1, "colour_CIELAB": {"L*": 94, "a*": -5, "b*": 18, "C*": 19}, "sunlight_absorbed_by_an_opaque_piece_percent": 18, "daylight_through_a_10_nm_film_percent": 69, "width_of_hyperbolic_range_eV": 0.0, "absorption_of_a_small_sphere_in_water_um2_per_um3": {"400 to 700 nm": 60, "700 to 1350 nm": 1.4}, "mean_interband_ε2_from_800_to_2500_nm": 43}, "ground_state": {"method": "r²SCAN", "program": "dft", "energy_above_hull_meV_per_atom": 62, "magnetic_order": "none"}, "notes_on_the_results": {"notes": ["The free electrons' plasma energy is 5.77 eV (6.6 at 54° from c, 5.7 along b and 4.9 at 35° from a). The plasmon is given for light polarised in the direction in which the crystal conducts best. With the transitions between bands, the lowest plasmon lies at 2.97 eV, where that polarisation's ε₁ rises through zero and ε₂, with the free electrons' part, is 0.85.", "For light polarised in the direction in which the crystal conducts best, the ε₂ of the transitions between bands is already over 1 at 0.3 eV, the lowest energy that is looked at, so no onset is given. But it falls under 1 higher up. Counting only energies below 5 eV, it stays there longest from 2.02 eV, and that stretch ends at 3.25 eV. It stays under 1 from the plasmon up to 3.25 eV, which is a clear window of 0.27 eV.", "At 633 nm, depending on the polarisation, the reflectance runs from 89 to 93%, a contrast of 3 points by the unrounded values.", "Between 0.5 and 5 eV, a small sphere of it in water absorbs with its most prominent peak at 2.59 eV, where its cross-section for each volume is 223 μm² per μm³ and ε is −3.7 + 1.2i for the polarisation that absorbs most. The sphere's plasmon needs ε₁ near −3.5 and a small ε₂.", "From 0.44 eV to 0.58 eV, ε₁ is negative for one polarisation and positive for another, and that is the widest of several such stretches. But to count as hyperbolic it has to be larger in size than ε₂ in both, and no such range is 0.05 eV wide. Within that stretch it comes nearest at 0.52 eV, where ε is −224 + 144i at 42° from c and 34 + 160i at 22° from a."]}, "run_times": {"this_property": ["r²SCAN single point with independent-particle optics (12 atoms, 8×8×8 k-mesh, 129 bands, k·p interpolation between the k-points): 49 s on 16 vCPUs (AMD EPYC)."]}}